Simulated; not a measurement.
{"formula": "AlP", "space_group": "F-43m", "property": "the elastic constants, and the bulk, shear and Young's moduli, in a hybrid", "method": {"name": "small strains in a hybrid, starting from the crystal as relaxed in B3LYP", "program": "dft", "run_in": "B3LYP", "as_run": ["The DFT code strained the relaxed crystal in B3LYP. Its stresses are corrected for a coarse k-mesh by runs of r²SCAN."], "in_general": "The crystal is strained slightly along each independent direction, in the hybrid that relaxed it and its own magnetic order. Each cell's atoms are relaxed on a coarse k-mesh, and r²SCAN's change of stress on a fine one corrects for that, except in a magnetic or correlated insulator, or where a strain nearly closes r²SCAN's gap. The moduli are Hill's means at 0 K. The DFT code relaxes the crystal and each strained cell's atoms, and gives the stresses. Our own scripts combine them and fit the constants."}, "notes": ["The DFT code strained the relaxed crystal in B3LYP. Its stresses are corrected for a coarse k-mesh by runs of r²SCAN."], "values": {"bulk_modulus_in_GPa": 84, "shear_modulus_in_GPa": 54, "Young's_modulus_in_GPa": 133}, "structure": {"cell": {"a": 5.518}, "sites": [["Al", "4a", 0, 0, 0], ["P", "4c", 0.25, 0.25, 0.25]], "relaxed_in": "B3LYP", "starting_structure": "a measured one from the Crystallography Open Database"}, "notes_on_the_results": {"notes": ["Elastic constants in GPa (atoms relaxed under strains of about 1%): C₁₁ = 134, C₁₂ = 58.8, C₄₄ = 68.6.", "A polycrystal, by Hill's mean: bulk modulus 84.0 GPa, shear modulus 54.0 GPa, Young's modulus 133 GPa, Poisson's ratio 0.24.", "Held at the hybrid's lattice and not its own, and with its atoms relaxed, r²SCAN gives a bulk modulus of 82.7 GPa and a shear modulus of 51.3 GPa."]}, "run_times": {"this_calculation": ["r²SCAN relaxation in a fixed cell for the elastic constants, 3 runs (2 atoms, 432 k-points): from 3 s (1 step) to 10 s (3 steps) on 4 vCPUs (AMD EPYC), summing to 19 s.", "B3LYP relaxation in a fixed cell for the elastic constants, 2 runs (2 atoms, 5×5×5 k-mesh, 3 steps): 22 s each on 16 vCPUs (AMD EPYC).", "r²SCAN single point for the elastic constants, 4 runs (2 atoms): from 1 s (5×5×5 k-mesh) to 2 s (432 k-points) on 4 vCPUs (AMD EPYC), summing to 6 s.", "Together these used 13 vCPU-minutes."]}}